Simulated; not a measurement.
{"formula": "CaPtGe2", "space_group": "Immm", "property": "barrier to an atom's migration", "of": {"atom": "Ca", "mechanism": "vacancy", "path": "the easiest that leads in all three directions"}, "method": {"name": "r²SCAN in a supercell, on paths from nudged elastic bands in the learned potential PET-MAD", "program": "The DFT code, with UPET 0.3.1 and ASE 3.30 for the paths", "known_error": ""}, "notes": ["The barrier is the least energy, above the lowest form of one isolated vacancy, at which the hops that were found join into one network in three directions. The energy to make the vacancy, its binding to other defects, and zero-point motion are left out.", "The supercell has 128 atoms and repeats every 12.5 Å, with the crystal's lattice held. The vacancy is neutral, since the crystal is a metal.", "The potential's own figures and the size corrections come from structures that the learned potential PET-MAD relaxed and DFT didn't. The potential was trained on r²SCAN.", "Each energy has its own size correction, for the strain between the defect and its periodic copies, which the potential finds in a cell of 256 atoms.", "An element's sites are numbered in the order in which the structure lists them.", "The search follows a limited number of forms and hops, and can miss a lower path.", "Fixed settings of the search for hops, unless a run says otherwise: BFGS relaxes the defect's forms to 0.015 eV/Å or for 150 steps, whichever comes first. Each hop is first relaxed halfway along, in up to 5 of the roomiest ways past the atoms in between. Only hops that may bear on a barrier, and a few more, get a band, by one of those ways. Another way gets one only if its middle lies below that band's top, so a lower way can be missed. A band starts with 5 to 9 images between its ends, and has springs of 1 eV/Å² and the improved tangent. FIRE moves it to 0.3 eV/Å or for 25 steps, and then, with its top image climbing and looser limits for the others, to 0.04 eV/Å or for 80 steps. A band that passes a resting place is split there. A top image that hasn't settled is then moved on its own, by BFGS. A hop is given up if its ends relax to other places, if over 0.12 eV/Å is left on its top image, or if an atom jumps over 2.2 Å between images. In a larger cell BFGS relaxes each form and saddle to 0.01 eV/Å or for 110 steps, with a saddle kept from moving along its unstable mode, or along its band if none is found. It counts as lost there if its fastest atom's distance to one of its 4 nearest neighbours changes by over 0.3 Å. Any band still running 120 minutes into the search is stopped, and so is any relaxation at 180 minutes.", "Fixed settings of the denser bands in PET-MAD: up to 12 hops that still have no saddle, and may decide the easiest path or the barrier that was asked for, get such bands from two starts, and keep the lower. Those have 7 to 35 images between their ends, whatever number the run has set, and springs of 5 eV/Å². FIRE moves them whole for up to 250 steps, and only then do their top images climb, by BFGS. They are given up 220 minutes into the search, and in this potential the search's other two limits on time are 180 minutes longer than usual.", "Fixed settings of DFT's correction of a hop: it takes up to 10 quasi-Newton steps, which start from the potential's force constants and move no atom over 0.2 Å. They end once the next is predicted to change the energy by under 0.02 eV, or 0.06 after the last that is allowed, and that change is added. A saddle whose first forces reach 0.15 eV/Å (rms) is also tested by a step off it, if any step is left.", "The values leave out spin–orbit coupling."], "caution": "Some of these results are doubtful; see the notes after them.", "values": {"barrier_in_all_three_directions_eV": 3.69, "hops_calculated_in_DFT": [{"between": "Ca2 and Ca2", "length_Å": 5.17, "saddle_above_the_lowest_form_eV": 3.69}], "neighbours_of_the_moving_atom": {"at_the_limiting_saddle": "2 Pt at 2.70 Å and 3 Ge at 2.93 to 3.02 Å", "nearest_other_atom_there": "Ge at 3.47 Å", "nearest_Pt_there_had_they_not_moved": "2.14 to 2.18 Å", "nearest_Pt_when_it_is_on_its_lattice_site": "6 at 3.25 Å"}, "size_correction_in_the_barrier_eV": -0.04, "by_the_learned_potential_alone": {"barrier_in_all_three_directions_eV": 3.05, "energies_along_the_limiting_hop_without_size_correction_eV": [0.03, 0.82, 1.8, 2.54, 2.87, 2.98, 3.09, 2.43, 1.68, 0.61, 0.0], "limiting_hop_bows_by_Å": 1.0}}, "structure": {"cell": {"a": 4.417, "b": 8.851, "c": 16.109}, "sites": [["Ca", "4g", 0, 0.247, 0], ["Ca", "4i", 0, 0, 0.2028], ["Pt", "8l", 0, 0.2505, 0.3517], ["Ge", "4i", 0, 0, 0.4229], ["Ge", "4j", 0.5, 0, 0.0748], ["Ge", "8l", 0, 0.3511, 0.1974]], "relaxed_in": "r²SCAN", "starting_structure": "a calculated one from the Materials Project"}, "ground_state": {"method": "r²SCAN", "program": "dft", "energy_above_hull_meV_per_atom": 0, "magnetic_order": "none"}, "notes_on_the_results": {"notes": ["As the potential relaxes it, without DFT, the vacancy is lowest at Ca2. It is 0.74 eV higher at Ca1.", "The path also needs 1 other kind of hop, with a lower saddle, which this calculation left to the potential. Only hops between Ca's own sites were tried, though in an alloy a path through another element's may be lower.", "On the potential's vacancy and saddle, r²SCAN found forces of 0.11 eV/Å (rms). Relaxing them in r²SCAN moved atoms by up to 0.23 Å. That took 2 steps for the vacancy and 2 steps for the saddle.", "Of 11 candidate hops, the potential has a finished band for 6. The search dropped 3 of the 11 beforehand, for lying over about 5 eV halfway or for sliding to another resting place. With no correction for the cell's size, it has the limiting hop's top at 3.09 eV. The lowest hops that this calculation left to the potential are one from Ca1 to Ca1, of 4.48 Å along b, with its top at 2.04 eV; one from Ca2 to Ca1, of 3.93 Å in the bc plane, at 2.06 eV; one from Ca1 to Ca1, of 4.37 Å along b, at 2.92 eV. Those with no finished band include one from Ca2 to Ca1, of 5.73 Å, whose roughly relaxed middle lies at 4.18 eV.", "The easiest path, which crosses the crystal along b, takes 2.38 eV, by a calculation that rests partly on structures which only the potential relaxed.", "The potential's own barrier is rough, as any over 3 eV is, since a potential learns few cells that are so squeezed.", "In the supercell the potential has 2.06 eV for the saddle that limits its own easiest path, and on the same structures, with no atom moved, a second potential, PET-OMat, has 2.04 eV.", "The remaining notes are on the crystal's structure and ground state.", "Learned potentials relaxed some other structures of this formula and put them higher, and DFT didn't calculate them, so one may still be lower."]}, "run_times": {"this_property": ["The learned potential PET-MAD, relaxations and nudged elastic bands for a vacancy's hops, then single points of the smaller cell in PET-OMat (127 atoms, at least 6 paths, minima and saddles relaxed again with 255 atoms): 13 min on 16 vCPUs (AMD EPYC).", "The learned potential PET-MAD, finite-difference Hessian to precondition DFT's steps, 2 runs (127 atoms): 1.8 to 2.2 min each on 4 vCPUs.", "r²SCAN single point, 6 runs (127 atoms, 32 k-points): 4.0 to 11 min each on 16 vCPUs, summing to 37 min.", "Together these used 14 vCPU-hours."]}}